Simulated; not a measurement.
{"material": "amorphous B₄₃N₂₉C₂₈ at 3.231 g/cm³", "family": "covalent amorphous films", "design": {"base": "B", "second": "N", "second_percent": 29, "third": "C", "third_percent": 28, "fourth": null, "fourth_percent": 0, "packing": 95}, "nominal_atomic_percent": {"B": 43.0, "C": 28.0, "N": 29.0}, "method": "One cell of this glass, which learned potentials quenched from the melt and DFT then relaxed. One cell's values scatter about the glass's. Springs hindered gas molecules from forming while it was hot, and where there is Si they also hinder any O from bonding to C or H. The density is an input. So fast a quench leaves far more dangling bonds than a real film has, and the composition may really crystallise or unmix. VASP then calculated the cells in r²SCAN+rVV10 at one k-point, without spin. A cell counts as relaxed if no force is over 0.15 eV/Å. A learned potential proposes how the ions follow a strain or a field, and directions in which it slides are pinned. That can leave one cell's modulus a fifth too high. The moduli are Voigt's averages, an upper bound. Neighbours are counted within 0.4 Å of the sum of their covalent radii but not across four-membered rings, and their means are over the atoms other than hydrogen. The mean bond length averages each kind of bond's median, and leaves out bonds to hydrogen. The formation energy is from the elements' crystals and molecules, whose runs had their own cutoff and k-meshes, with no correction. The electrons' responses are plain r²SCAN's. The spectrum is of independent electrons on a finer mesh, with the empty bands raised by HSE06's shift. The index is at 633 nm, from ε∞ in a finite field, with that spectrum's dispersion. A defect's absorption can pull a cell's index below √ε∞.", "check_against_measurements": {"summary": "Against measurements on deposited films, at their measured densities, this method's mean error, and its root-mean-square error in a change, were: Young's modulus 15% high and 31% (9 cases, and 4 with no value); index 31% high and 76% (10 cases, and 7 with no value); dielectric constant κ 4% low and 23% (13 cases, and 1 with no value). Over amorphous materials of all sorts, they were 1% high and 2% for 50 bond lengths, and 1% high and 13% for 53 coordination numbers. The index did no better than predicting no change. No formation energy or thermal conductivity was compared.", "properties": {"Young's modulus": {"bar": "missed, with an error in a change of 31%, against a bar of 22% and 143% for predicting no change", "least_change_taken_as_resolved": "37%"}, "dielectric constant κ": {"bar": "missed, with an error in a change of 23%, against a bar of 15% and 40% for predicting no change", "least_change_taken_as_resolved": "27%"}, "mean bond length": {"bar": "missed, with an error in a change of 2.7% among films, against a bar of 2% and 22% for predicting no change", "least_change_taken_as_resolved": "4%"}, "mean coordination number": {"bar": "missed, with an error in a change of 13% (15% among films), against a bar of 10% and 69% for predicting no change", "least_change_taken_as_resolved": "17%"}}, "failed": {"refractive index": "an error in a change of 76%, against a bar of 3.5% and 18% for predicting no change"}}, "atoms_in_the_cell": {"B": 43, "C": 28, "N": 29}, "density_g_per_cm3": 3.231, "youngs_modulus_gpa": 670.491, "mean_coordination": 3.96, "mean_bond_length_angstrom": 1.566, "formation_energy_ev_per_atom": -0.261, "pressure_gpa": 17.433, "bulk_modulus_gpa": 360.546, "shear_modulus_gpa": 281.705, "hse06_gap_between_levels_at_gamma_ev": 1.207, "failures": ["It gave no response to a field. Its ε∞ was very uneven or far too large, as a level in the gap can make it, and is left out."], "structure_from_the_learned_potential": {"cubic_cell_side_angstrom": 8.529, "positions_angstrom": {"B": [[5.771, 1.266, 3.623], [8.281, 2.26, 6.923], [1.709, 5.787, 1.358], [3.27, 0.543, 3.463], [4.297, 4.444, 3.023], [5.499, 3.441, 5.025], [3.058, 7.35, 7.498], [3.851, 3.029, 0.947], [3.567, 1.486, 7.611], [7.986, 6.155, 2.362], [7.535, 0.538, 0.103], [0.587, 2.131, 0.435], [2.301, 3.787, 7.583], [7.019, 1.945, 2.532], [6.835, 5.613, 4.829], [5.694, 5.691, 2.465], [0.627, 7.318, 0.367], [0.527, 4.398, 5.827], [7.526, 7.958, 4.023], [3.641, 2.571, 3.405], [6.635, 4.447, 7.142], [3.246, 8.516, 5.79], [3.77, 7.176, 1.915], [6.274, 8.043, 2.028], [5.098, 7.325, 4.226], [1.443, 7.541, 2.856], [3.777, 5.392, 0.158], [4.69, 5.725, 6.3], [0.064, 0.874, 2.496], [4.486, 3.304, 7.242], [2.295, 0.583, 1.118], [1.372, 2.377, 2.891], [3.179, 6.567, 4.263], [7.043, 1.481, 5.28], [4.655, 1.133, 1.373], [1.838, 4.69, 3.707], [2.055, 2.049, 5.539], [0.61, 8.381, 5.247], [0.582, 6.153, 4.513], [6.66, 7.579, 6.225], [3.049, 4.462, 4.761], [8.015, 4.02, 3.513], [1.344, 0.398, 7.351]], "C": [[4.062, 0.14, 6.995], [8.372, 2.404, 3.407], [5.383, 7.267, 8.407], [7.947, 6.89, 8.162], [8.238, 2.299, 4.8], [0.622, 2.783, 5.773], [5.79, 4.196, 2.691], [4.4, 6.227, 3.132], [7.961, 6.608, 6.704], [8.057, 3.276, 0.085], [5.378, 2.509, 0.915], [7.083, 3.011, 7.482], [1.924, 3.796, 2.449], [1.089, 4.403, 1.353], [7.288, 4.111, 0.976], [0.737, 6.927, 5.9], [6.2, 0.883, 7.908], [6.512, 4.267, 4.038], [3.236, 5.695, 5.659], [0.198, 1.138, 7.805], [1.9, 4.956, 6.61], [5.531, 8.327, 7.318], [2.079, 6.411, 6.536], [1.034, 3.595, 0.077], [7.327, 0.593, 1.631], [6.667, 6.4, 0.296], [8.226, 4.639, 1.997], [5.787, 2.307, 7.965]], "N": [[3.391, 1.55, 0.571], [1.917, 8.066, 8.405], [1.854, 6.378, 3.696], [1.173, 1.436, 1.648], [2.7, 8.247, 2.315], [5.731, 1.905, 5.045], [1.844, 0.567, 5.946], [6.687, 6.604, 1.756], [6.467, 4.992, 0.078], [4.147, 3.638, 4.373], [7.629, 5.197, 6.231], [4.357, 6.386, 7.787], [3.342, 3.559, 2.239], [0.534, 4.665, 4.376], [6.352, 3.189, 1.762], [0.701, 6.88, 1.749], [0.46, 8.462, 3.624], [7.77, 6.497, 3.918], [3.667, 4.006, 8.355], [6.1, 8.26, 3.527], [4.921, 8.017, 1.186], [3.052, 6.078, 1.153], [3.689, 8.02, 4.527], [2.993, 2.584, 6.772], [5.277, 4.268, 6.407], [7.519, 0.081, 5.437], [4.442, 1.37, 2.91], [2.431, 1.832, 3.962], [5.73, 6.575, 5.412]]}}, "structure_relaxed_by_dft": {"cubic_cell_side_angstrom": 8.529, "positions_angstrom": {"B": [[5.758, 1.257, 3.605], [8.28, 2.231, 6.876], [1.723, 5.776, 1.401], [3.271, 0.527, 3.454], [4.306, 4.431, 3.006], [5.496, 3.467, 5.017], [3.04, 7.34, 7.527], [3.848, 3.008, 0.935], [3.583, 1.471, 7.612], [7.985, 6.155, 2.377], [7.585, 0.368, 0.06], [0.599, 2.08, 0.418], [2.317, 3.764, 7.576], [7.027, 1.946, 2.488], [6.832, 5.621, 4.831], [5.691, 5.677, 2.482], [0.625, 7.315, 0.385], [0.525, 4.407, 5.845], [7.533, 7.964, 4.026], [3.643, 2.57, 3.404], [6.635, 4.453, 7.147], [3.259, 0.011, 5.777], [3.777, 7.175, 1.922], [6.274, 8.033, 2.043], [5.09, 7.334, 4.242], [1.44, 7.551, 2.848], [3.781, 5.381, 0.168], [4.693, 5.729, 6.321], [0.065, 0.913, 2.513], [4.47, 3.294, 7.206], [2.3, 0.569, 1.102], [1.384, 2.366, 2.902], [3.186, 6.554, 4.262], [7.022, 1.496, 5.274], [4.645, 1.136, 1.37], [1.831, 4.693, 3.721], [2.061, 2.052, 5.517], [0.62, 8.395, 5.266], [0.589, 6.165, 4.526], [6.687, 7.577, 6.208], [3.064, 4.487, 4.755], [8.01, 4.029, 3.529], [1.339, 0.38, 7.337]], "C": [[4.043, 0.121, 7.007], [8.366, 2.383, 3.431], [5.377, 7.265, 8.419], [7.908, 6.999, 8.184], [8.225, 2.326, 4.832], [0.639, 2.769, 5.78], [5.781, 4.192, 2.672], [4.4, 6.236, 3.149], [7.932, 6.656, 6.707], [8.073, 3.357, 0.022], [5.391, 2.479, 0.89], [7.103, 3.005, 7.455], [1.912, 3.8, 2.459], [1.08, 4.396, 1.373], [7.274, 4.108, 0.986], [0.734, 6.941, 5.911], [6.243, 0.841, 7.89], [6.497, 4.286, 4.043], [3.233, 5.692, 5.689], [0.195, 1.153, 7.789], [1.887, 4.949, 6.621], [5.508, 8.323, 7.328], [2.065, 6.411, 6.551], [0.972, 3.657, 0.081], [7.337, 0.574, 1.601], [6.661, 6.415, 0.321], [8.223, 4.628, 2.017], [5.823, 2.271, 7.962]], "N": [[3.379, 1.538, 0.555], [1.898, 8.056, 8.416], [1.854, 6.395, 3.693], [1.185, 1.467, 1.618], [2.699, 8.25, 2.307], [5.712, 1.906, 5.034], [1.848, 0.574, 5.94], [6.672, 6.591, 1.778], [6.464, 5.002, 0.091], [4.142, 3.64, 4.372], [7.633, 5.217, 6.266], [4.364, 6.383, 7.804], [3.344, 3.545, 2.225], [0.535, 4.665, 4.399], [6.36, 3.189, 1.738], [0.698, 6.876, 1.749], [0.466, 8.481, 3.614], [7.778, 6.509, 3.925], [3.657, 3.992, 8.347], [6.101, 8.265, 3.531], [4.92, 8.012, 1.187], [3.063, 6.059, 1.167], [3.693, 8.029, 4.526], [3.014, 2.578, 6.745], [5.28, 4.264, 6.416], [7.533, 0.115, 5.431], [4.433, 1.361, 2.896], [2.435, 1.82, 3.949], [5.723, 6.601, 5.427]]}}, "run_times": ["melt and quenches on learned NEPs in LAMMPS, and an anneal on PET-MAD-S 1.6, 6 runs (100 atoms): 6,522 to 7,109 s each on 4 vCPUs (AMD EPYC).", "r²SCAN+rVV10 relaxation in VASP, 5 runs (100 atoms): 316 to 839 s each on 16 vCPUs (AMD EPYC, Intel Xeon).", "r²SCAN response to a field in VASP, 3 runs (100 atoms): 384 to 759 s each on 16 vCPUs (AMD EPYC).", "r²SCAN+rVV10 force constants in VASP, with no result, 2 runs: 346 to 413 s each on 16 vCPUs (AMD EPYC).", "r²SCAN+rVV10 elastic constants in VASP, with no result: 226 s on 16 vCPUs (Intel Xeon).", "HSE06 levels in VASP, 3 runs (100 atoms): 49 to 113 s each on 16 vCPUs (AMD EPYC).", "r²SCAN optical spectrum in VASP, 3 runs (100 atoms): 151 to 179 s each on 16 vCPUs (AMD EPYC, Intel Xeon).", "r²SCAN+rVV10 force constants in VASP (100 atoms): 627 s on 16 vCPUs (AMD EPYC).", "r²SCAN+rVV10 elastic constants in VASP, 4 runs (100 atoms): 530 to 664 s each on 16 vCPUs (AMD EPYC, Intel Xeon)."]}